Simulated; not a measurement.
{"formula": "Na5YMo4O16", "space_group": "I4_1/a", "property": "electric field gradients and quadrupole couplings", "method": {"name": "r²SCAN", "program": "dft", "known_error": "In our tests on 74 crystals, 83 quadrupole couplings of various elements lay typically 10% from the measured ones, and within 25% four times in five, though small ones can be far off."}, "notes": ["The gradients are for atoms at rest. Vzz is the tensor's principal value of largest size. A coupling is the size of eQVzz/h, for the isotope's tabulated quadrupole moment Q (Stone, IAEA, INDC(NDS)-0833, 2021). A site's number counts its element's sites in the structure's order.", "The remaining notes are on the crystal's structure and ground state.", "In a wide-gap oxide of Ti, V, Nb, Ta, Mo or W, the gap in r²SCAN is typically 0 to 15% below the measured edge of absorption, by our tests."], "caution": "Some of these results are doubtful; see the notes after them.", "structure": {"origin_choice": 2, "cell": {"a": 11.382, "c": 11.332}, "sites": [["Na", "4a", 0, 0.25, 0.125], ["Na", "16f", 0.1207, 0.0458, 0.8435], ["Y", "4b", 0, 0.25, 0.625], ["Mo", "16f", 0.0935, 0.0681, 0.3626], ["O", "16f", 0.0303, 0.398, 0.275], ["O", "16f", 0.0611, 0.3628, 0.7892], ["O", "16f", 0.0827, 0.4295, 0.5613], ["O", "16f", 0.1803, 0.4656, 0.9805]], "relaxed_in": "r²SCAN", "starting_structure": "a measured one from the Crystallography Open Database"}, "values": {"sites": {"Na1": {"Vzz_1e21_V_per_m2": -1.04, "asymmetry": 0.0, "Vzz_axis": "along c", "isotope": "23Na", "quadrupole_coupling_size_MHz": 2.62, "highest_NQR_line_MHz": 1.31}, "Na2": {"Vzz_1e21_V_per_m2": 0.84, "asymmetry": 0.93, "Vzz_axis": "at 84° to its shortest bond (to O)", "isotope": "23Na", "quadrupole_coupling_size_MHz": 2.11, "highest_NQR_line_MHz": 1.2}, "Y": {"Vzz_1e21_V_per_m2": -2.01, "asymmetry": 0.0}, "Mo": {"Vzz_1e21_V_per_m2": -6.98, "asymmetry": 0.16, "isotope": "95Mo", "quadrupole_coupling_size_MHz": 3.72, "highest_NQR_line_MHz": 1.11}, "O1": {"Vzz_1e21_V_per_m2": 1.77, "asymmetry": 0.58, "isotope": "17O", "quadrupole_coupling_size_MHz": 1.09, "highest_NQR_line_MHz": 0.31}, "O2": {"Vzz_1e21_V_per_m2": 2.88, "asymmetry": 0.2, "isotope": "17O", "quadrupole_coupling_size_MHz": 1.78, "highest_NQR_line_MHz": 0.531}, "O3": {"Vzz_1e21_V_per_m2": 3.02, "asymmetry": 0.34, "isotope": "17O", "quadrupole_coupling_size_MHz": 1.87, "highest_NQR_line_MHz": 0.549}, "O4": {"Vzz_1e21_V_per_m2": 1.34, "asymmetry": 0.61, "isotope": "17O", "quadrupole_coupling_size_MHz": 0.83, "highest_NQR_line_MHz": 0.234}}}, "ground_state": {"method": "r²SCAN", "program": "dft", "energy_above_hull_meV_per_atom": 0, "magnetic_order": "none"}, "notes_on_the_results": {"notes": ["Where the asymmetry is near 1, Vzz's sign and axis say little."]}, "run_times": {"this_property": ["r²SCAN single point with electric field gradients (52 atoms, 4×4×4 k-mesh): 23 s on 16 vCPUs (Intel Xeon)."]}}